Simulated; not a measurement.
{"formula": "Mg3TiPd2", "space_group": "Fd-3m", "property": "optical response and colour of a metal", "method": {"name": "r²SCAN", "program": "dft", "known_error": "In our tests on 21 metals, its reflectance near 633 nm missed the measured one by 4 percentage points in the median, but by 19 to 28 in copper, TiN and AuAl₂, and in an earlier test by 38 in VN."}, "notes": ["The spectrum is that of independent particles, without local fields or spin–orbit coupling. The free electrons' damping isn't calculated, but taken as 0.1 eV. The transitions between bands are smeared by 0.1 eV, and their lifetimes, which would smooth peaks and dips, are left out.", "A reflectance is a flat surface's at normal incidence, and the colour is that of its mirror reflection in daylight. They and ε are means over polarisations. The film is free-standing and has that mean ε, and the sunlight is AM1.5G. The sphere is far smaller than the wavelength, and a value for a range is a mean over photon energy. The dip is the lowest clear local minimum from 390 to 750 nm, and its place is only rough.", "The lowest plasmon is taken as the first energy at which ε₁ rises through zero with an ε₂ under 2, or under 5 if that zero is sharp. The strongest peak of energy loss can lie far higher. Over 8 eV ε₁ often grazes zero, so the plasmon can be many eV wide, and another zero could have counted. Its energy hasn't been tested against measurement."], "structure": {"origin_choice": 2, "cell": {"a": 11.988}, "sites": [["Mg", "48f", 0.4323, 0.125, 0.125], ["Ti", "16c", 0, 0, 0], ["Pd", "32e", 0.212, 0.212, 0.212]], "relaxed_in": "r²SCAN", "starting_structure": "a guess, made by putting other elements into another crystal's structure, and relaxing or resizing it with learned potentials"}, "values": {"unscreened_plasma_energy_of_free_electrons_eV": 2.65, "lowest_plasmon_eV": 10.64, "interband_onset_eV": null, "reflectance_percent": {"450 nm": 64, "550 nm": 62, "633 nm": 59, "650 nm": 59}, "permittivity_at_633_nm": {"ε1": -1.7, "ε2": 26}, "dip_in_reflectance": {"wavelength_nm": 610, "reflectance_percent": 58}, "interband_ε2": {"0.5 eV": 38, "0.75 eV": 39, "1 eV": 35, "1.25 eV": 41, "1.5 eV": 35, "2 eV": 25, "3 eV": 11, "5 eV": 6.0}, "plasmonic_quality_−ε1/ε2_at_633_nm": 0.07, "colour_CIELAB": {"L*": 83, "a*": -3, "b*": -2, "C*": 4}, "sunlight_absorbed_by_an_opaque_piece_percent": 38, "daylight_through_a_10_nm_film_percent": 16, "absorption_of_a_small_sphere_in_water_um2_per_um3": {"400 to 700 nm": 14, "700 to 1350 nm": 3.9}, "mean_interband_ε2_from_800_to_2500_nm": 38}, "ground_state": {"method": "r²SCAN", "program": "dft", "energy_above_hull_meV_per_atom": 12, "magnetic_order": "none"}, "notes_on_the_results": {"notes": ["The mean ε₁ first rises through zero at 0.52 eV, but with an ε₂ of 43 that is too damped to count as a plasmon. The lowest zero that is sharp, or has little loss, is the plasmon at 10.64 eV.", "The mean ε₂ of the transitions between bands is already over 1 at 0.3 eV, the lowest energy that is looked at, so no onset is given. A clear window, in which it stays under 1 just above the plasmon, is looked for only where the plasmon lies under 5 eV.", "The absorption of a small sphere of it in water has no strong, clear peak between 0.5 and 5 eV, but rises to 89 μm² per μm³ by 5 eV. The sphere's plasmon needs ε₁ near −3.5 and a small ε₂."]}, "run_times": {"this_property": ["r²SCAN single point with independent-particle optics (24 atoms, 5×5×5 k-mesh, 344 bands, k·p interpolation between the k-points): 3.8 min on 4 vCPUs (Intel Xeon)."]}}